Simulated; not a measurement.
{"material": "amorphous Hf₈₆La₁₄ oxide", "family": "amorphous high-κ oxides", "design": {"base": "Hf", "second": "La", "second_percent": 14, "third": null, "third_percent": 0, "fourth": null, "fourth_percent": 0, "nitrogen": 0}, "nominal_atomic_percent": {"Hf": 29.35, "La": 4.78, "O": 65.87}, "method": "One cell of this glass, which learned potentials quenched from the melt and DFT then relaxed. One cell's values scatter about the glass's. Springs kept the hot anions from pairing. So fast a quench leaves more disorder than a real glass has, and the composition may really crystallise or unmix. VASP then calculated the cells in r²SCAN+rVV10 at one k-point, without spin. A cell counts as relaxed if no force is over 0.15 eV/Å. A learned potential proposes how the ions follow a strain or a field, and directions in which it slides are pinned. That can leave one cell's modulus a fifth too high. The moduli are Voigt's averages, an upper bound. Neighbours are counted within 1.32 times the cation's usual distance to its three nearest anions, and their means are over the cations. The mean bond length averages each kind of bond's median. The formation energy is from the elements' crystals and molecules, whose runs had their own cutoff and k-meshes, with no correction. The electrons' responses are plain r²SCAN's. The spectrum is of independent electrons on a finer mesh, with the empty bands raised by HSE06's shift. Tauc's line is fitted where α is 30,000 to 200,000 per cm, and no gap is given where it ends well below the cells' lowest transitions. The index is at 633 nm, from ε∞ in a finite field, with that spectrum's dispersion.", "check_against_measurements": {"summary": "Against measurements on dense films and bulk glasses of oxides and oxynitrides, this method's mean error, and its root-mean-square error in a change, were: density 1% low and 5% (45 cases); Young's modulus 18% low and 21% (29 cases); index 1% high and 3% (34 cases); dielectric constant κ 3% low and 37% (76 cases); Tauc gap 13% low and 23% (31 cases, and 1 with no value). Over amorphous materials of all sorts, they were 1% high and 2% for 50 bond lengths, and 1% high and 13% for 53 coordination numbers. No formation energy or thermal conductivity was compared.", "properties": {"density": {"bar": "met", "least_change_taken_as_resolved": "12%"}, "Young's modulus": {"bar": "missed, with an error in a change of 21% (23% among films), against a bar of 11% and 64% for predicting no change", "least_change_taken_as_resolved": "26%"}, "refractive index": {"bar": "missed, with an error in a change of 4.1% among films, against a bar of 3.5% and 19% for predicting no change", "least_change_taken_as_resolved": "7%"}, "dielectric constant κ": {"bar": "missed, with an error in a change of 37% (45% among films), against a bar of 15% and 90% for predicting no change", "least_change_taken_as_resolved": "57%"}, "Tauc gap": {"bar": "missed, with an error in a change of 23%, against a bar of 9% and 39% for predicting no change", "least_change_taken_as_resolved": "26%"}, "mean bond length": {"bar": "missed, with an error in a change of 2.7% among films, against a bar of 2% and 22% for predicting no change", "least_change_taken_as_resolved": "4%"}, "mean coordination number": {"bar": "missed, with an error in a change of 13% (15% among films), against a bar of 10% and 69% for predicting no change", "least_change_taken_as_resolved": "17%"}}}, "atoms_in_the_cell": {"Hf": 29, "La": 4, "O": 64}, "density_g_per_cm3": 9.312, "youngs_modulus_gpa": 143.028, "mean_coordination": 6.818, "mean_bond_length_angstrom": 2.183, "formation_energy_ev_per_atom": -3.771, "bulk_modulus_gpa": 117.889, "shear_modulus_gpa": 55.104, "failures": [], "structure_from_the_learned_potential": {"cubic_cell_side_angstrom": 10.673, "positions_angstrom": {"Hf": [[10.614, 0.368, 1.487], [1.432, 4.772, 8.972], [9.894, 7.933, 2.743], [2.184, 9.536, 4.091], [8.173, 4.328, 5.483], [4.237, 4.647, 4.288], [4.986, 7.941, 6.204], [10.056, 2.383, 7.954], [4.305, 4.635, 0.08], [2.13, 6.281, 2.206], [5.131, 4.65, 7.494], [2.138, 1.762, 9.433], [7.518, 10.022, 1.356], [1.469, 9.601, 7.749], [0.388, 7.687, 10.335], [9.809, 4.215, 2.653], [4.932, 0.567, 3.838], [8.795, 5.407, 8.508], [6.761, 2.94, 2.797], [9.008, 9.876, 9.183], [4.606, 10.43, 8.458], [2.608, 2.24, 6.1], [3.447, 7.246, 9.073], [5.186, 8.011, 2.8], [2.962, 9.816, 0.68], [6.477, 7.856, 9.74], [7.079, 5.796, 1.366], [8.297, 8.16, 6.169], [7.118, 0.823, 6.7]], "La": [[7.057, 2.265, 10.059], [2.335, 2.631, 2.262], [0.745, 6.372, 5.693], [9.735, 1.045, 4.629]], "O": [[1.186, 7.853, 3.501], [10.489, 2.223, 2.323], [5.384, 7.049, 8.103], [0.576, 1.818, 6.218], [6.463, 4.269, 4.405], [9.279, 8.596, 0.174], [7.628, 6.145, 10.064], [6.878, 1.259, 1.687], [4.145, 8.733, 4.481], [0.25, 6.78, 1.454], [1.757, 6.665, 7.882], [8.999, 6.278, 6.637], [0.455, 2.964, 9.594], [4.438, 3.368, 6.129], [5.097, 6.465, 10.648], [2.337, 3.157, 7.883], [10.421, 5.911, 9.604], [6.741, 8.02, 1.244], [8.188, 3.996, 1.476], [8.458, 0.983, 8.351], [4.585, 8.895, 9.922], [3.849, 0.652, 10.178], [0.885, 0.189, 3.429], [8.52, 2.522, 6.354], [8.611, 10.182, 6.159], [2.254, 6.27, 10.592], [1.657, 0.905, 0.596], [3.334, 0.588, 5.063], [1.285, 9.22, 5.838], [2.727, 3.379, 10.553], [3.469, 8.03, 1.787], [3.57, 5.219, 8.757], [9.051, 0.51, 0.247], [10.468, 8.655, 8.421], [10.59, 4.409, 7.484], [2.862, 0.596, 7.768], [3.58, 4.756, 2.094], [8.634, 3.52, 9.02], [4.746, 2.469, 3.224], [5.683, 6.152, 2.898], [3.486, 8.769, 7.495], [0.983, 9.256, 1.2], [8.546, 2.951, 3.808], [8.661, 6.305, 2.525], [2.069, 8.817, 9.644], [9.64, 7.908, 4.718], [9.139, 9.884, 2.619], [2.489, 3.425, 4.513], [5.888, 3.985, 1.204], [5.881, 9.766, 6.903], [2.754, 6.042, 4.141], [0.42, 0.518, 8.658], [6.976, 9.929, 10.024], [7.097, 4.776, 7.198], [9.932, 4.894, 4.555], [7.898, 8.297, 8.264], [5.792, 1.342, 8.125], [6.589, 1.198, 4.795], [4.604, 5.959, 5.893], [5.483, 3.756, 9.309], [6.12, 9.813, 2.899], [3.455, 10.595, 2.488], [6.68, 7.794, 5.158], [1.031, 4.556, 2.253]]}}, "structure_relaxed_by_dft": {"cubic_cell_side_angstrom": 10.64, "positions_angstrom": {"Hf": [[10.578, 0.371, 1.476], [1.419, 4.75, 8.964], [9.858, 7.907, 2.704], [2.178, 9.493, 4.053], [8.156, 4.337, 5.459], [4.237, 4.625, 4.266], [4.948, 7.92, 6.196], [10.026, 2.375, 7.917], [4.288, 4.606, 0.09], [2.131, 6.267, 2.202], [5.116, 4.641, 7.479], [2.129, 1.748, 9.404], [7.484, 9.981, 1.361], [1.476, 9.561, 7.722], [0.392, 7.66, 10.299], [9.778, 4.233, 2.619], [4.913, 0.562, 3.835], [8.773, 5.395, 8.468], [6.742, 2.911, 2.813], [8.979, 9.852, 9.155], [4.616, 10.408, 8.442], [2.601, 2.229, 6.082], [3.44, 7.219, 9.054], [5.218, 7.96, 2.862], [2.975, 9.768, 0.677], [6.468, 7.825, 9.714], [7.037, 5.749, 1.346], [8.231, 8.151, 6.113], [7.101, 0.852, 6.664]], "La": [[7.053, 2.261, 10.057], [2.327, 2.606, 2.264], [0.739, 6.367, 5.664], [9.696, 1.042, 4.594]], "O": [[1.162, 7.809, 3.481], [10.439, 2.219, 2.289], [5.373, 7.02, 8.085], [0.57, 1.799, 6.191], [6.434, 4.248, 4.413], [9.238, 8.572, 0.193], [7.628, 6.132, 10.027], [6.833, 1.242, 1.691], [4.116, 8.724, 4.486], [0.239, 6.726, 1.442], [1.754, 6.679, 7.874], [8.933, 6.272, 6.587], [0.441, 2.957, 9.573], [4.427, 3.34, 6.133], [5.114, 6.42, 10.625], [2.296, 3.146, 7.861], [10.394, 5.887, 9.584], [6.719, 7.981, 1.263], [8.152, 3.956, 1.447], [8.427, 0.978, 8.315], [4.573, 8.856, 9.912], [3.857, 0.654, 10.149], [0.898, 0.213, 3.402], [8.499, 2.522, 6.329], [8.58, 10.161, 6.129], [2.261, 6.276, 10.578], [1.659, 0.87, 0.578], [3.313, 0.577, 5.05], [1.293, 9.169, 5.809], [2.703, 3.368, 10.521], [3.487, 8.018, 1.831], [3.545, 5.192, 8.734], [9.008, 0.507, 0.237], [10.439, 8.626, 8.411], [10.547, 4.417, 7.458], [2.867, 0.594, 7.742], [3.571, 4.738, 2.095], [8.612, 3.515, 8.984], [4.718, 2.472, 3.235], [5.658, 6.081, 2.887], [3.486, 8.749, 7.484], [0.977, 9.202, 1.215], [8.537, 2.978, 3.794], [8.63, 6.258, 2.504], [2.065, 8.804, 9.623], [9.578, 7.914, 4.68], [9.106, 9.865, 2.614], [2.474, 3.422, 4.507], [5.859, 3.938, 1.212], [5.875, 9.739, 6.864], [2.764, 6.041, 4.138], [0.419, 0.516, 8.624], [6.938, 9.899, 9.99], [7.082, 4.751, 7.177], [9.924, 4.902, 4.527], [7.871, 8.28, 8.22], [5.777, 1.358, 8.09], [6.598, 1.232, 4.74], [4.597, 5.941, 5.879], [5.476, 3.75, 9.288], [6.112, 9.777, 2.914], [3.449, 10.591, 2.475], [6.613, 7.781, 5.071], [1.044, 4.539, 2.258]]}}, "run_times": ["melt and quench on the learned potential PET-MAD-S 1.6 (with VASP's single points, to correct its pressure), 5 runs (97 to 102 atoms): 3,233 to 7,321 s each on 4 vCPUs (AMD EPYC, Intel Xeon).", "r²SCAN+rVV10 relaxation in VASP, 6 runs (97 to 102 atoms): 365 to 2,176 s each on 16 vCPUs (AMD EPYC, Intel Xeon).", "r²SCAN response to a field in VASP, 4 runs (97 to 102 atoms): 1,762 to 3,338 s each on 16 vCPUs (AMD EPYC, Intel Xeon).", "r²SCAN+rVV10 force constants in VASP, 4 runs (97 to 102 atoms): 677 to 1,213 s each on 16 vCPUs (AMD EPYC, Intel Xeon).", "r²SCAN+rVV10 elastic constants in VASP, 6 runs (97 to 102 atoms): 1,070 to 2,039 s each on 16 vCPUs (AMD EPYC).", "HSE06 levels in VASP, 4 runs (97 to 102 atoms): 234 to 389 s each on 16 vCPUs (AMD EPYC, Intel Xeon).", "r²SCAN optical spectrum in VASP, 4 runs (97 to 102 atoms): 599 to 1,291 s each on 16 vCPUs (AMD EPYC, Intel Xeon).", "melt and quench on the learned potential PET-MAD-S 1.6 (100 atoms): 3,372 s on 4 vCPUs (Intel Xeon)."]}